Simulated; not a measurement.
{"formula": "NaMnNpBr6", "space_group": "P-31c", "property": "orbital make-up of the electronic states", "method": {"name": "r²SCAN+U (U = 1.7 eV on Mn and 1 eV on Np), with Löwdin's projections of the states", "program": "dft", "known_error": "We haven't tested it with a U on an f shell, and without a U another choice of orbitals often changes a share by 10 to 60% of itself, and typically moves a centre by 0.1 eV, or by 0.3 for an early metal's d and 0.7 for a metal's p."}, "notes": ["The DFT code projects the states on free atoms' orbitals, made orthogonal by Löwdin's method, and our own script averages over energy, so counts and shares are approximate.", "A shell's centre is the mean energy of the middle 80% of its filled states, over all its element's atoms, and its marks are the means around their 10% and 90% points. Its count includes its share of the bonds, so a formally empty shell has one too.", "Energies are from the valence-band top, and states are counted down to −12 eV, or −17 for Np 6d and Br 4p. A shell may have gaps between its marks, so its centre is a mean and needn't be a level. Weight in a distant band can pull a mark far out, and the centre too.", "The U lowers the filled states of the shell that it acts on and raises the empty ones, so these figures depend on its size.", "In reality the 5f states of Np are much changed by spin–orbit coupling and by correlation, which are left out, so their figures are only a rough guide.", "The shares of the highest filled and the lowest empty state are means over any states that are degenerate with them. Those within 0.3 eV can differ, since a flatter band nearby can outweigh that state.", "The rest of the states lies in shells that aren't named, such as most elements' outer s, or in no orbital, as between the atoms. Most metals' empty p shells aren't projected on, so their neighbours' counts and shares take in part of that weight.", "The d shell of Np is wide enough to take in part of the neighbours' states, so its weight in the filled states can be too high.", "These states are calculated without spin–orbit coupling, which would split Br 4p.", "The remaining notes are on the crystal's structure and ground state.", "The ground state's moments on neptunium are the spins alone, without the orbital moments that spin–orbit coupling brings. The real moments on neptunium, and their order, may be quite different, or they may vanish.", "In our tests on five chlorides and bromides, the gap in r²SCAN with a U was up to 1.5 eV too narrow.", "With spin–orbit coupling a gap in r²SCAN+U is usually too narrow, so it needn't be nearer the real one than the gap without.", "r²SCAN+U can choose the wrong magnetic order, or give one to a crystal that really has none."], "caution": "The crystal's structure or ground state is in some doubt; see the notes after the results.", "values": {"filled_shells": {"Mn 3d": {"electrons_per_atom": 5.2, "centre_eV": -3.83, "lower_mark_eV": -4.5, "upper_mark_eV": -1.6}, "Np 6d": {"electrons_per_atom": 1.7, "centre_eV": null, "lower_mark_eV": null, "upper_mark_eV": -1.9}, "Np 5f": {"electrons_per_atom": 4.2, "centre_eV": -0.3, "lower_mark_eV": -1.8, "upper_mark_eV": 0.0}, "Br 4p": {"electrons_per_atom": 5.5, "centre_eV": -2.41, "lower_mark_eV": -3.8, "upper_mark_eV": -1.3}}, "shares_within_0.3_eV_of_the_valence_band_top_percent": {"Np 5f": 88, "Br 4p": 11, "the rest": 1}, "shares_within_0.3_eV_of_the_conduction_band_bottom_percent": {"Np 5f": 95, "Br 4p": 2, "Mn 3d": 1, "the rest": 1}, "shares_of_the_highest_filled_state_percent": {"Np 5f": 76, "Br 4p": 24, "the rest": 1}, "shares_of_the_lowest_empty_state_percent": {"Np 5f": 95, "Mn 3d": 2, "Br 4p": 1, "Np 6d": 1, "the rest": 1}}, "structure": {"cell": {"a": 7.181, "c": 12.973}, "sites": [["Na", "2b", 0, 0, 0], ["Mn", "2c", "1/3", "2/3", 0.25], ["Np", "2d", "2/3", "1/3", 0.25], ["Br", "12i", 0.0221, 0.3606, 0.1296]], "relaxed_in": "r²SCAN+U (U = 1.7 eV on Mn and 1 eV on Np)", "starting_structure": "a calculated one from the Alexandria database"}, "ground_state": {"method": "r²SCAN+U", "program": "dft", "energy_above_hull_meV_per_atom": 35, "magnetic_order": "antiferromagnetic", "kind_of_order_is_decided_in_this_method": false}, "notes_on_the_results": {"notes": ["Part of Np 6d lies far down, among the s bands, which pull its lower mark down to −14.6 eV, and can pull its centre too, which comes out at −4.56 eV, so neither is given as a value.", "The remaining notes are on the crystal's structure and ground state.", "The magnetic order is undecided, since the lowest states are too close to rank with confidence.", "The electrons with a U may settle in several states, and this is the lowest that a search found in this cell."]}, "run_times": {"this_property": ["r²SCAN+U single point with density of states (18 atoms, 48 k-points, 405-point k-mesh for the density of states, spin-polarised): 2.5 min on 16 vCPUs (Intel Xeon)."]}}